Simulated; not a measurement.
{"subject": "CdTe with As on 1.56% of the Te sites (2.3×10²⁰ cm⁻³)", "series": ["Dopants on 1.56% of the Te sites of CdTe (2.3×10²⁰ cm⁻³)", "As on Te in CdTe"], "host": {"name": "CdTe", "space_group": "F-43m", "conventional_vectors_ang": {"a": [6.517, 0.0, 0.0], "b": [0.0, 6.517, 0.0], "c": [0.0, 0.0, 6.517]}, "about": "Its lattice was relaxed beforehand in our DFT code, with r²SCAN+rVV10.", "conduction_edge_at": "Γ", "valence_edge_at": "Γ"}, "cell": {"about": "One neutral dopant in a periodic cell with the undoped lattice, so the dopants form an ordered array, all of them substitutional, with no pairs, clusters or compensating defects. It doesn't show whether so much can be dissolved, or how much of it would be active in a real sample. In particular, one neutral dopant can't form a negative DX centre by taking another's electron.", "formula": "Cd64Te63As", "nearest_dopants_apart_ang": 18.4, "vectors_ang": [[0.0, 13.034, 13.034], [13.034, 0.0, 13.034], [13.034, 13.034, 0.0]]}, "structure": {"method": "r²SCAN in VASP 6.6.1 (our patched build), on a k-mesh of 3×3×3, through Γ, with our own optimiser. PBEsol first relaxed 6 starts with no symmetry in a cell of 64 atoms: the dopant on its site, with its neighbours moved out or in, with a bond broken in either of two ways, and shaken. r²SCAN then relaxed the lowest few there, each with the symmetry that it nearly had, and the best once more with no symmetry and a bond stretched. The lowest, and up to three others that might be lower at this concentration, were then relaxed in this cell. A form with less symmetry is taken only if it's lower by about 0.03 eV. In r²SCAN, a dopant whose valence differs from the replaced atom's began with a moment, and unless one is given lost it, or was lower without it. A hybrid's own relaxation, which wasn't run, might trap a carrier that this leaves free.", "site": "Te site, beside 4 Cd", "point_group": "-43m", "keeps_the_site's_symmetry": true, "dopant's_move_ang": 0.0, "bonds_ang": ["Cd 2.582", "Cd 2.582", "Cd 2.582", "Cd 2.582"], "the_replaced_atom's_bonds_ang": ["Cd 2.822", "Cd 2.822", "Cd 2.822", "Cd 2.822"], "atoms_near_the_dopant_ang": ["As 0.000 0.000 0.000", "Cd -1.491 1.491 1.491", "Cd 1.491 -1.491 1.491", "Cd -1.491 -1.491 -1.491", "Cd 1.491 1.491 -1.491"]}, "lattice_strain": {"method": "r²SCAN in VASP 6.6.1 (our patched build): the doped cell's stress, less the undoped cell's and corrected for the plane waves' cutoff and the forces left on its atoms, over the host's stiffness. This is the strain that would free the cell, to first order, averaged over the dopant's orientations. It includes the free carriers' own effect. The bands below are at the undoped lattice, and the gap's further change is the undoped host's under this strain, in r²SCAN.", "known_error": "Against measured lattices, for 17 dopants in Si, Ge, diamond, GaAs, GaSb and two oxides, the median error in the strain over the dopants' density was 0.25 Å³, or 9%, with every sign right, which passed our check. In those oxides, Nb's in SrTiO₃ was 1% too large, and Sn's in In₂O₃ 37% too small. It has no layered host.", "mean_linear_strain_percent": -0.125, "linear_strain_over_the_dopants'_density_ang3": -5.53, "gap's_further_change_eV": 0.012}, "bands": {"method": "Each method is a self-consistent run in VASP 6.6.1 (our patched build) on the structure above, with a Gaussian smearing of 0.08 eV and no spin–orbit coupling. Our own script unfolds its orbitals by projecting them on the host's Bloch states. A doped cell's band edge is where most of the weight of the host's edge state has gone, so the dopant's own states may lie in the gap beyond it. Where the dopant splits degenerate states, an edge or valley is the mean of those that fold onto one k-point of the cell. Changes are from the same cell with no dopant, and an edge's own shift is against the mean potential at the cores of the host's atoms beyond the dopant's neighbours. A share on an atom is that of the weight within all the atoms' spheres. Carriers count as free where over half of their orbital (or 35%, if that gives a whole number of them) lies on the host's few states nearest the edge, or nearly all on its nearest dozen, and the edge itself holds some. Two filled orbitals that share one such state evenly count as one. The plane waves reach 330 eV, with the PAW files As_GW, Cd_GW and Te_GW. The undoped host's Fermi surface for that many carriers comes from fine k-meshes of its primitive cell, in the same method, at 0 K, and gives the rigid bands' values. The unfolded band's shift and slope at 4 pairs of k-points then give the values with the dopant, and those with the same carriers in a uniform background in its place. Those points lie away from the array's Bragg planes, on HSE06's surface for the nearest of 0.5, 1, 2 or 3 carriers in the cell. An ordered array also slows an orbital just by mixing in the host's states that it folds nearby, as a random alloy wouldn't. So the slope is divided by that which the same mixture of up to 14 of the nearest would have in the rigid bands. The Fermi level and the edges keep the array's repulsion between those states, except among nearly level ones, whose mean is taken. The optical mass is ne²/ε₀ωp², with ωp unscreened, so a measured plasma edge lies lower by about √ε∞. It has no enhancement by phonons. None of these functionals has the carriers' dynamical screening, which narrows a real doped crystal's gap, and only the hybrid has part of their exchange. The absorption edge is the lowest vertical transition that the carriers don't block, whether or not it's allowed, with no excitons or band tails. The band that holds no carriers is taken to shift as its edge does. The array folds host states near the valence edge onto each other, and the dopant's self-consistent potential mixes them. The scattering potential is the root-mean-square matrix element between those that first become nearly level, about 0.12 eV from the edge and 0.42 Å⁻¹ apart, times the cell's volume. Where a second band is nearly level at the same wavevector, the mean includes the element with it too, which may be zero by symmetry. In the Born approximation the rate of scattering between them goes as its square. It isn't a mobility, and says nothing of scattering between other states. It's left out where the dopant mixes them strongly with further levels.", "known_error": "The masses missed our check against measured plasma energies: for 10 pairs of host and dopant, HSE06's median error was 32%, and the meta-GGAs' 19 to 34%. In HSE06, Mo in In₂O₃ got no mass, and counts as a miss. P in Ge was within 1%, Sn in In₂O₃ about 10% too light, C in GaAs 45% too heavy, and Nb in SrTiO₃ 65% too light. Two labs' masses for Al in ZnO themselves differ by a factor of 1.8. The rise of the absorption edge, or of the Fermi level over the valence edge, missed our check: for 10 donors in oxides and GaN, HSE06's was always above the measured one, by a median of 0.24 eV, or 82%, and the meta-GGAs' by 0.23 to 0.29 eV. It had the right order in 39 of the 41 pairs of one lab's samples that differ by over 0.05 eV. The gap's narrowing by carriers missed our check: for Si in β-Ga₂O₃ and Zn in GaAs, HSE06 gave only about 12% of that inferred from measurements, and the meta-GGAs about 5%. In our tests on F in ZnO and Al in Si, a cutoff of 620 eV with finer grids moved the meta-GGAs' change of gap, Fermi level and mass by at most 1%. For Al in 54 atoms of Si, a finer k-mesh moved HSE06's by 3%, 1% and under 1%. The array's shape matters. For 147 dopants in two shapes of cell, scaled to one concentration, r²SCAN's change of gap differed by a median of 0.012 eV (28% of it), and for one in ten by over 0.04 eV, or more than its own size. Between two shapes of cell, for 120 donors and acceptors in r²SCAN, the dopant's effect on the Fermi level differed by a median of 0.006 eV (2% of its depth), and for one in ten by over 0.04 eV (9%). Its effect on the mass differed by under 4% of the mass for nine in ten. ", "r²SCAN, a meta-GGA": {"k_mesh": "3×3×3, through Γ", "spin": "It was run without spin.", "outcome": "Each dopant gives 1 free hole to the host's valence band, or 2.3×10²⁰ cm⁻³.", "undoped_gap_eV": 1.208, "gap_change_eV": -0.043, "conduction_edge": {"shift_eV": 0.01, "weight_kept_percent": 100, "on_the_dopant_percent": 0.7}, "valence_edge": {"shift_eV": 0.053, "weight_kept_percent": 91, "on_the_dopant_percent": 4.5, "split_between": [{"shift_eV": -0.255, "weight_percent": 8}, {"shift_eV": 0.053, "weight_percent": 91}]}, "free_holes": {"with_the_dopant": {"fermi_level_below_the_valence_edge_eV": 0.075, "fermi_level_below_the_conduction_edge_eV": 1.24, "absorption_edge's_rise_eV": 0.101, "optical_mass_in_electron_masses": 0.627, "unscreened_plasma_energy_eV": 0.705}, "undoped_in_a_uniform_background": {"gap_change_eV": 0.007, "fermi_level_below_the_valence_edge_eV": 0.081, "absorption_edge's_rise_eV": 0.157, "optical_mass_in_electron_masses": 0.588, "unscreened_plasma_energy_eV": 0.728}, "undoped_with_rigid_bands": {"fermi_level_below_the_valence_edge_eV": 0.081, "absorption_edge's_rise_eV": 0.15, "optical_mass_in_electron_masses": 0.586, "unscreened_plasma_energy_eV": 0.729, "states_at_the_fermi_level_per_eV_cm3": 4.3e+21}, "rigid_bands'_change_with_spin_orbit_coupling": {"fermi_level's_depth_eV": 0.075, "optical_mass_percent": 3}}, "band_at_the_fermi_surface": {"slope_over_the_undoped_band's": 0.94, "at_each_pair_of_k_points": [0.98, 0.92, 0.92, 0.93], "with_only_the_seven_nearest_put_down_to_the_array": 0.92, "with_the_array's_own_slowing": 0.85, "weight_kept_percent": 86, "on_the_dopant_percent": 5.4, "mostly_in_its_shell": "p", "on_the_replaced_atom_when_undoped_percent": 1.3}, "scattering_potential_for_holes_eV_ang3": 58.0}, "TASK, a meta-GGA made for band gaps": {"k_mesh": "3×3×3, through Γ", "spin": "It was run without spin.", "outcome": "Each dopant gives 1 free hole to the host's valence band, or 2.3×10²⁰ cm⁻³.", "undoped_gap_eV": 1.981, "gap_change_eV": -0.05, "conduction_edge": {"shift_eV": 0.01, "weight_kept_percent": 100, "on_the_dopant_percent": 0.7}, "valence_edge": {"shift_eV": 0.06, "weight_kept_percent": 90, "on_the_dopant_percent": 5.2, "split_between": [{"shift_eV": -0.251, "weight_percent": 10}, {"shift_eV": 0.06, "weight_percent": 90}]}, "free_holes": {"with_the_dopant": {"fermi_level_below_the_valence_edge_eV": 0.074, "fermi_level_below_the_conduction_edge_eV": 2.005, "absorption_edge's_rise_eV": 0.088, "optical_mass_in_electron_masses": 0.644, "unscreened_plasma_energy_eV": 0.695}, "undoped_in_a_uniform_background": {"gap_change_eV": 0.008, "fermi_level_below_the_valence_edge_eV": 0.081, "absorption_edge's_rise_eV": 0.153, "optical_mass_in_electron_masses": 0.593, "unscreened_plasma_energy_eV": 0.725}, "undoped_with_rigid_bands": {"fermi_level_below_the_valence_edge_eV": 0.081, "absorption_edge's_rise_eV": 0.145, "optical_mass_in_electron_masses": 0.592, "unscreened_plasma_energy_eV": 0.725, "states_at_the_fermi_level_per_eV_cm3": 4.3e+21}}, "band_at_the_fermi_surface": {"slope_over_the_undoped_band's": 0.92, "at_each_pair_of_k_points": [0.97, 0.9, 0.91, 0.91], "with_only_the_seven_nearest_put_down_to_the_array": 0.9, "with_the_array's_own_slowing": 0.82, "weight_kept_percent": 83, "on_the_dopant_percent": 6.4, "mostly_in_its_shell": "p", "on_the_replaced_atom_when_undoped_percent": 1.3}}, "LAK, a meta-GGA made for gaps and bonding": {"k_mesh": "3×3×3, through Γ", "spin": "It was run without spin.", "outcome": "Each dopant gives 1 free hole to the host's valence band, or 2.3×10²⁰ cm⁻³.", "undoped_gap_eV": 1.41, "gap_change_eV": -0.044, "conduction_edge": {"shift_eV": 0.011, "weight_kept_percent": 100, "on_the_dopant_percent": 0.7}, "valence_edge": {"shift_eV": 0.055, "weight_kept_percent": 91, "on_the_dopant_percent": 4.8, "split_between": [{"shift_eV": -0.25, "weight_percent": 9}, {"shift_eV": 0.055, "weight_percent": 91}]}, "free_holes": {"with_the_dopant": {"fermi_level_below_the_valence_edge_eV": 0.074, "fermi_level_below_the_conduction_edge_eV": 1.44, "absorption_edge's_rise_eV": 0.098, "optical_mass_in_electron_masses": 0.636, "unscreened_plasma_energy_eV": 0.699}, "undoped_in_a_uniform_background": {"gap_change_eV": 0.003, "fermi_level_below_the_valence_edge_eV": 0.08, "absorption_edge's_rise_eV": 0.152, "optical_mass_in_electron_masses": 0.592, "unscreened_plasma_energy_eV": 0.725}, "undoped_with_rigid_bands": {"fermi_level_below_the_valence_edge_eV": 0.08, "absorption_edge's_rise_eV": 0.148, "optical_mass_in_electron_masses": 0.591, "unscreened_plasma_energy_eV": 0.726, "states_at_the_fermi_level_per_eV_cm3": 4.3e+21}}, "band_at_the_fermi_surface": {"slope_over_the_undoped_band's": 0.93, "at_each_pair_of_k_points": [0.98, 0.91, 0.92, 0.93], "with_only_the_seven_nearest_put_down_to_the_array": 0.92, "with_the_array's_own_slowing": 0.84, "weight_kept_percent": 85, "on_the_dopant_percent": 5.8, "mostly_in_its_shell": "p", "on_the_replaced_atom_when_undoped_percent": 1.3}}, "no_result": {"HSE06": "It wasn't run in this cell."}, "agreement": "The methods agree on the number of free carriers. At the undoped lattice the gap narrows in r²SCAN, TASK and LAK. Against the rigid bands', the optical mass changes by no more than 8% in r²SCAN and LAK, and rises in TASK. That difference may be due to the correction for the array, rather than to the functionals."}, "run_times": ["PBEsol relaxation of a doped cell in VASP, 6 runs (64 atoms): 353 to 1,644 s each on 8 vCPUs (AMD EPYC).", "r²SCAN relaxation of a doped cell in VASP, 3 runs (64 to 128 atoms): 592 to 3,600 s each on 32 vCPUs (AMD EPYC).", "r²SCAN bands of the doped cell in VASP (128 atoms): 3,662 s on 32 vCPUs (AMD EPYC).", "r²SCAN bands of the undoped cell in VASP (128 atoms): 5,510 s on 32 vCPUs (AMD EPYC).", "r²SCAN bands of the undoped cell with carriers in a uniform background in VASP (128 atoms): 4,606 s on 32 vCPUs (AMD EPYC).", "TASK bands of the doped cell in VASP (128 atoms): 3,713 s on 32 vCPUs (Intel Xeon).", "TASK bands of the undoped cell in VASP (128 atoms): 4,018 s on 32 vCPUs (Intel Xeon).", "TASK bands of the undoped cell with carriers in a uniform background in VASP (128 atoms): 3,218 s on 32 vCPUs (AMD EPYC).", "LAK bands of the doped cell in VASP (128 atoms): 4,704 s on 32 vCPUs (Intel Xeon).", "LAK bands of the undoped cell in VASP (128 atoms): 5,283 s on 32 vCPUs (AMD EPYC).", "LAK bands of the undoped cell with carriers in a uniform background in VASP (128 atoms): 5,740 s on 32 vCPUs (AMD EPYC).", "r²SCAN stress of the doped cell in VASP (128 atoms): 3,710 s on 32 vCPUs (AMD EPYC).", "r²SCAN stress of the undoped cell in VASP (128 atoms): 3,482 s on 32 vCPUs (AMD EPYC)."]}